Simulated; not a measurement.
{"formula": "V3Pd6Pt2", "space_group": "P-1", "property": "relaxed structure and formation energy", "method": {"name": "r²SCAN", "program": "dft", "known_error": "On magnetic metals in our tests, it missed measured formation enthalpies by 0.08 eV per atom and volumes by 2% on average. Its competing phases and elements may have used any of our builds. Put on one zero, their energies agreed within 0.13 meV per atom in nine of ten, but about one magnetic run in fifty ended in another state."}, "notes": ["A learned potential took the relaxation's first steps, and DFT finished it. No distortion of lower symmetry was looked for, except any that an order of spins or orbitals brings, so the crystal may be unstable against one.", "The values with spin–orbit coupling rest on a further run, with no atom moved and the spins started along c. All the others leave it out.", "The hull is built from a list of measured and predicted phases of these elements, in the same method. Most of those were relaxed by a learned potential and then loosely by DFT, which in a few left the potential's cell as it was.", "In our tests the cohesive energies of 22 transition metals missed by 0.4 eV per atom on average, and a compound carries its elements' errors in proportion.", "The states at the Fermi level are averaged over about 0.1 eV.", "A label such as V1 counts that element's sites, in the structure's order.", "The formation energy is relative to bcc V, fcc Pd (ferromagnetic in r²SCAN, unlike the real metal; the moments lower that metal by about 10 meV per Pd atom) and fcc Pt.", "Our list of phases has no other structure of this formula, so none was compared.", "r²SCAN can give a metal moments that are too large, or that the real one lacks, and can choose the wrong order."], "structure": {"cell": {"a": 4.753, "b": 6.143, "c": 6.144, "alpha": 107.95, "beta": 97.01, "gamma": 104.82}, "sites": [["V", "1a", 0, 0, 0], ["V", "2i", 0.3755, 0.4644, 0.2618], ["Pd", "2i", 0.0841, 0.3629, 0.8194], ["Pd", "2i", 0.179, 0.7239, 0.6414], ["Pd", "2i", 0.2772, 0.1035, 0.4513], ["Pt", "2i", 0.4631, 0.8157, 0.087]], "relaxed_in": "r²SCAN", "before_relaxation": {"source": "a calculated one from the Alexandria database", "space_group": "P-1", "cell": {"a": 4.776, "b": 6.129, "c": 6.216, "alpha": 108.11, "beta": 97.14, "gamma": 105.01}, "sites": [["V", "1a", 0, 0, 0], ["V", "2i", 0.3591, 0.4503, 0.2496], ["Pd", "2i", 0.0823, 0.3613, 0.8191], ["Pd", "2i", 0.1831, 0.721, 0.6403], ["Pd", "2i", 0.2788, 0.11, 0.4527], ["Pt", "2i", 0.4645, 0.8156, 0.0879]]}}, "values": {"formation_energy_eV_per_atom": -0.311, "energy_above_hull_meV_per_atom": 72, "cohesive_energy_eV_per_atom": 4.85, "band_gap_eV": 0.0, "states_at_fermi_level_per_eV_per_atom": 0.87, "unenhanced_sommerfeld_coefficient_mJ_per_K2_per_mol_of_atoms": 2.05, "density_g_per_cm3": 12.19, "volume_Å3_per_atom": 14.63, "magnetic_order": "antiferromagnetic", "kind_of_order_is_decided_in_this_method": true, "net_moment_μB_per_formula_unit": 0.0, "formation_energy_with_spin_orbit_eV_per_atom": -0.306, "band_gap_with_spin_orbit_eV": 0.0, "states_at_fermi_level_with_spin_orbit_per_eV_per_atom": 0.86, "dimensions_of_bonding": 3, "is_polar": false, "nearest_neighbours_Å": {"V–Pt": 2.64, "V–Pd": 2.65}, "neighbours": {"V1": "4 Pt (2 at 2.70 and 2 at 2.79 Å), 6 Pd (2 at 2.71, 2 at 2.72 and 2 at 2.75 Å) and 2 V at 2.79 Å [cuboctahedron]", "V2": "2 Pt at 2.64 and 2.66 Å, 8 Pd at 2.65 to 2.81 Å and 2 V at 2.79 and 2.87 Å [cuboctahedron]", "Pd1": "4 V at 2.69 to 2.75 Å, 5 Pd at 2.69 to 2.79 Å and 3 Pt (1 at 2.73, 1 at 2.75 and 1 at 2.76 Å) [cuboctahedron]", "Pd2": "4 V at 2.71 to 2.81 Å, 2 Pt at 2.72 and 2.76 Å and 6 Pd at 2.72 to 2.88 Å [cuboctahedron]", "Pd3": "3 V (1 at 2.65, 1 at 2.72 and 1 at 2.77 Å), 7 Pd at 2.72 to 2.88 Å and 2 Pt at 2.79 Å [cuboctahedron]", "Pt": "4 V at 2.64 to 2.79 Å, 7 Pd at 2.72 to 2.79 Å and 1 Pt at 2.75 Å [cuboctahedron]"}, "lowest_mixture_of_other_formulas": [{"formula": "VPdPt", "space_group": "Cmcm", "share_of_atoms": 0.545, "formation_energy_eV_per_atom": -0.498, "structure_is_from": "our own calculations"}, {"formula": "VPd5", "space_group": "Cmmm", "share_of_atoms": 0.273, "formation_energy_eV_per_atom": -0.224, "structure_is_from": "Alexandria"}, {"formula": "VPd3", "space_group": "I4/mmm", "share_of_atoms": 0.182, "formation_energy_eV_per_atom": -0.278, "structure_is_from": "the Materials Project"}], "energy_above_that_mixture_meV_per_atom": 72}, "run_times": {"relaxation_and_ground_state": ["The learned potential PET-OMat, first guess at the structure, which DFT may not use (11 atoms): 8 s on 4 vCPUs (AMD EPYC).", "r²SCAN single point (11 atoms, 80 k-points, spin-polarised): 41 s on 4 vCPUs (Intel Xeon).", "r²SCAN single point, 23 runs: from 13 s (11 atoms, 240 k-points, light settings) to 90 s (22 atoms, 315 k-points, spin-polarised) on 16 vCPUs, summing to 18 min.", "r²SCAN relaxation, 3 runs (spin-polarised): from 62 s (11 atoms, 240 k-points, 6 steps) to 99 s (22 atoms, 140 k-points, 6 steps) on 16 vCPUs (Intel Xeon), summing to 4.0 min.", "r²SCAN single point with band energies, 2 runs (22 atoms, 315 k-points, spin-polarised): 4.3 min (bands at 201 k-points) and 5.1 min (bands at 202 k-points) on 16 vCPUs (Intel Xeon).", "r²SCAN single point with density of states (22 atoms, 60 k-points, 480-point k-mesh for the density of states, spin-polarised): 54 s on 16 vCPUs (AMD EPYC).", "r²SCAN+SOC single point with density of states (22 atoms, 60 k-points, 480-point k-mesh for the density of states): 11 min on 16 vCPUs (Intel Xeon).", "Together these used 12 vCPU-hours."]}}